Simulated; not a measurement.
{"formula": "LaRhAs2", "space_group": "R-3m", "property": "Bader charges", "method": {"name": "r²SCAN, with Bader's analysis of the density", "program": "our DFT code", "known_error": "In our tests on over 100 crystals, our DFT code's and VASP's mean charges of an element differed by 0.01 e in the median, and by about 0.3 e at most, in perchlorates, where our DFT code's match a calculation with all the electrons."}, "notes": ["A Bader charge is not an oxidation state: in a salt it's usually smaller, and in an alloy it also counts how the atoms share the space.", "Our own script averages the atoms' charges, and gives any maximum of the density on a bond between two like atoms of a non-metal or metalloid to those atoms.", "Electrons between the atoms, as in an electride, count as an atom's unless the density has a maximum there."], "caution": "The crystal's structure or ground state is in some doubt; see the notes after the results.", "values": {"mean_charges_e": {"La": 1.54, "Rh": -0.21, "As": -0.66}, "mean_basin_volumes_Å3": {"La": 21.4, "Rh": 18.2, "As": 21.5}}, "structure": {"cell": {"a": 4.075, "c": 17.234}, "sites": [["La", "3a", 0, 0, 0], ["Rh", "3b", 0, 0, 0.5], ["As", "6c", 0, 0, 0.2266]], "relaxed_in": "r²SCAN", "starting_structure": "a calculated one from the Alexandria database"}, "ground_state": {"method": "r²SCAN", "program": "our DFT code", "energy_above_hull_meV_per_atom": 91, "magnetic_order": "none"}, "notes_on_the_results": {"notes": ["The remaining notes are on the crystal's structure and ground state.", "Another structure of this formula, one from Alexandria in space group Cmcm, lies 24 meV per atom below the crystal.", "The ground state's bands, in r²SCAN, touch or overlap only slightly, and that functional can close a real gap."]}, "run_times": {"this_property": ["Our DFT code, r²SCAN single point with Bader charges (4 atoms, 2,560 k-points): 29 s on 4 vCPUs (Intel Xeon)."]}}